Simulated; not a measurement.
{"material": "HfO2 with La on 6.25% of the cation sites and compensating vacancies on 1.56% of the O sites, with the dopants in quasi-random arrangement 3, stress-free", "series": ["HfO2 with 2 La on cation sites and 1 anion vacancy, in a cell of 32 formula units, stress-free: the dopants' arrangement changes", "HfO2 with 2 X on cation sites and 1 anion vacancy, in a cell of 32 formula units, with the dopants in quasi-random arrangement 3, stress-free: the element X changes", "HfO2 with 2n La on cation sites and n anion vacancies, in a cell of 32 formula units, with the dopants in quasi-random arrangement 3, stress-free: the number n changes"], "method": "Plane-wave PAW DFT in our DFT code, with static nuclei, in a neutral periodic cell of 32 formula units, Hf30La2O63. Structures were searched with the learned potential PET-MAD, which also proposed the steps, and relaxed on r²SCAN+rVV10's forces at the k-point (¼, ¼, ¼). Values in r²SCAN, PBEsol and LDA are each relaxed again in that functional, on its own lattice, and HSE06's are single points on the r²SCAN+rVV10 structures. Energies, gaps and charges are taken on four k-points that include Γ, after a search for lower electronic states, which also tries spin in the main method, and in the others if the gap is narrow. A gap is between the last filled and the first empty level there, a defect's included. The smooth cutoff is centred at 570 eV, or 510 eV in HSE06. The cell's edges are free and its angles held, but for the monoclinic phase's own. The polar phase's long axis is a, its polar and spacer layers alternate along b, and its polar axis is c. Space groups are those of the pure oxides. Each phase was tested for a plateau by relaxing its atoms further, towards 0.001 eV/Å, and then its cell if they moved, and any fall of over 0.5 meV per formula unit was kept. The cations are in one fixed quasi-random arrangement. Coordinations are Hoppe's effective ones, with their weighted bond lengths. PET-MAD tried each compensating vacancy or guest anion on each site in turn, separately in each stress-free phase. The search for the tetragonal phase leans against forms in which Hf and Zr lose their eighth bond, and of two searches for a sevenfold phase, one that keeps it whole is preferred to one that half collapses. Two cells' levels are lined up by the mean electrostatic potential at their O atoms. There is no vibrational, surface or interface energy.", "known_errors": ["The checks against measurements give mean differences, for r²SCAN+rVV10 unless another method is named. Our marks were set beforehand. A value's is in brackets, and changes between compositions or stresses have to be within 50% of their size, with 80% going the right way.", "The polar phase's lattice constants, against measured ones of HfO2 with Ce, Y or Zr and of ZrO2: 0.6% off on 16 values (mark 1%). This met our marks.", "The HSE06 gap, against a film of Hf0.5Zr0.5O2: 6% too high on 1 value (mark 10%). This met our marks.", "The tetragonal phase's energy over the monoclinic's at 0 K, against the heats of that change in hot HfO2 and ZrO2: 28% too high on 2 values (mark 30%); the change is 98% off. This missed our marks.", "Whether the dopants with which one lab found a high remanent polarisation (Y, La, Sr, Ba, Nd, Sm and Er) favour polar over monoclinic HfO2, at 6.25%, more than those with a low one (Al, Ga, In, Mg, Co and Ni): 42 of 42 pairs go the right way. This met our marks. The order within either group wasn't tested.", "Which way HfO2's phases move with more Y, Sr, Ba, Mg or Ce, against experiment: 5 of 6 go the right way. This met our marks. The wrong one is Mg's.", "Other dopants weren't checked, nor the effects of vacancies or strain.", "VASP's r²SCAN+rVV10 differs by 6% on 23 energies (of 36 meV per formula unit on average).", "In undoped crystals, on 33 energies (of 47 meV per formula unit on average), the differences from the RPA are 6% for r²SCAN+rVV10, 33% for r²SCAN, 13% for PBEsol, 35% for LDA and 50% for HSE06.", "A doped cell's stress-free phases are searched twice, the second time harder. So a lower form may remain.", "Another quasi-random arrangement of the dopants changed 84 energies between phases by 24% on average, and 28 meV per formula unit at most."], "doubts": ["Some of these results are doubtful; see the notes after them."], "energy_over_the_polar_phase_meV_per_formula_unit": {"monoclinic (P2₁/c)": {"methods_agree_on_the_sign": "yes"}, "antipolar orthorhombic (Pbca)": {"methods_agree_on_the_sign": "yes"}, "tetragonal (P4₂/nmc)": {"methods_agree_on_the_sign": "yes"}, "non-polar orthorhombic (Pbcn)": {"methods_agree_on_the_sign": "yes among these, but there is no value in LDA"}}, "lowest_of_these": {"r²SCAN+rVV10": "monoclinic", "r²SCAN": "monoclinic", "PBEsol": "monoclinic", "LDA": "monoclinic", "HSE06": "monoclinic"}, "changes": {"from": "HfO2 with La on 6.25% of the cation sites and compensating vacancies on 1.56% of the O sites, stress-free", "the polar phase's own energy, in meV per formula unit": {"r²SCAN+rVV10": 9.7, "r²SCAN": 7.2, "PBEsol": 9.7, "LDA": 13.2, "HSE06": 5.9, "methods_agree_on_the_sign": "yes"}, "the monoclinic (P2₁/c) phase's energy over the polar phase's, in meV per formula unit": {"methods_agree_on_the_sign": "too close to tell"}, "the antipolar orthorhombic (Pbca) phase's energy over the polar phase's, in meV per formula unit": {"LDA": -6.0, "methods_agree_on_the_sign": "yes"}, "the tetragonal (P4₂/nmc) phase's energy over the polar phase's, in meV per formula unit": {"methods_agree_on_the_sign": "yes", "note": "In the other case the tetragonal cell has lost many of its eighth bonds."}, "the non-polar orthorhombic (Pbcn) phase's energy over the polar phase's, in meV per formula unit": {"methods_agree_on_the_sign": "yes among these, but there is no value in LDA", "note": "The other case's record lists a doubt on this."}, "the polar phase's gap, in eV": {"r²SCAN+rVV10": 0.21, "r²SCAN": 0.23, "PBEsol": 0.18, "LDA": 0.16, "HSE06": 0.24, "methods_agree_on_the_sign": "yes"}, "the polar phase's last filled and first empty levels, in eV": {"HSE06": [-0.03, 0.2]}}, "phases": {"polar orthorhombic (Pca2₁)": {"search": "PET-MAD relaxed 91 starts, of which 91 kept this phase, and r²SCAN+rVV10 refined 18.", "r²SCAN+rVV10": {"a_b_c_A": [5.27, 5.068, 5.085], "volume_per_cation_site_A3": 33.95, "by_element": {"La": {"coordination": 6.4, "bond_A": 2.379, "bader_charge_e": 2.14}, "Hf": {"coordination": 6.5, "bond_A": 2.126, "bader_charge_e": 2.73}, "O": {"coordination": 3.3, "bond_A": 2.131, "bader_charge_e": -1.37}}, "mean_anion_shifts_from_fluorite_A": {"tetragonal_along_a": 0.355, "polar_along_c": 0.252, "antipolar_along_c": 0.281}, "rms_shift_from_the_pure_phase_A": 0.15}, "r²SCAN": {"a_b_c_A": [5.289, 5.079, 5.103]}, "PBEsol": {"a_b_c_A": [5.265, 5.066, 5.083]}, "LDA": {"a_b_c_A": [5.216, 5.026, 5.038]}, "gap_eV": {"r²SCAN+rVV10": 4.19, "r²SCAN": 4.26, "PBEsol": 3.69, "LDA": 3.64, "HSE06": 5.29}, "lowest_sites_found": [{"what": "anion vacancy", "bonded_sites": ["Hf", "Hf", "Hf", "La"], "nearest_dopant_A": 2.2}]}, "monoclinic (P2₁/c)": {"search": "PET-MAD relaxed 91 starts, of which 87 kept this phase, and r²SCAN+rVV10 refined 8.", "r²SCAN+rVV10": {"a_b_c_A": [5.277, 5.124, 5.219], "angles_deg": [90.0, 90.0, 98.8], "volume_per_cation_site_A3": 34.87, "by_element": {"La": {"coordination": 6.2, "bond_A": 2.354, "bader_charge_e": 2.13}, "Hf": {"bond_A": 2.126, "bader_charge_e": 2.72}, "O": {"coordination": 3.4, "bond_A": 2.133, "bader_charge_e": -1.36}}}, "r²SCAN": {"a_b_c_A": [5.321, 5.151, 5.216], "angles_deg": [90.0, 90.0, 99.1]}, "PBEsol": {"a_b_c_A": [5.295, 5.134, 5.208], "angles_deg": [90.0, 90.0, 99.2]}, "LDA": {"a_b_c_A": [5.232, 5.084, 5.174], "angles_deg": [90.0, 90.0, 99.1]}, "gap_eV": {"r²SCAN+rVV10": 4.05, "r²SCAN": 4.08, "PBEsol": 3.55, "LDA": 3.51, "HSE06": 5.1}, "last_filled_and_first_empty_levels'_shifts_from_the_polar_phase_eV": {"HSE06": [0.02, -0.17]}, "lowest_sites_found": [{"what": "anion vacancy", "bonded_sites": ["Hf", "Hf", "La"], "nearest_dopant_A": 2.1}]}, "antipolar orthorhombic (Pbca)": {"search": "PET-MAD relaxed 91 starts, of which 91 kept this phase, and r²SCAN+rVV10 refined 14.", "r²SCAN+rVV10": {"a_b_c_A": [5.243, 5.055, 5.084], "volume_per_cation_site_A3": 33.68, "by_element": {"La": {"coordination": 6.4, "bond_A": 2.382, "bader_charge_e": 2.14}, "Hf": {"coordination": 6.7, "bond_A": 2.13, "bader_charge_e": 2.73}, "O": {"coordination": 3.3, "bond_A": 2.134, "bader_charge_e": -1.37}}}, "r²SCAN": {"a_b_c_A": [5.254, 5.069, 5.099]}, "PBEsol": {"a_b_c_A": [5.239, 5.053, 5.082]}, "LDA": {"a_b_c_A": [5.195, 5.012, 5.038]}, "gap_eV": {"r²SCAN+rVV10": 4.71, "r²SCAN": 4.71, "PBEsol": 4.13, "LDA": 4.11, "HSE06": 5.87}, "last_filled_and_first_empty_levels'_shifts_from_the_polar_phase_eV": {"HSE06": [-0.04, 0.54]}, "lowest_sites_found": [{"what": "anion vacancy", "bonded_sites": ["Hf", "Hf", "Hf", "La"], "nearest_dopant_A": 2.2}]}, "tetragonal (P4₂/nmc)": {"search": "PET-MAD relaxed 155 starts, of which 105 kept this phase, and r²SCAN+rVV10 refined 18.", "r²SCAN+rVV10": {"a_b_c_A": [5.209, 5.101, 5.085], "volume_per_cation_site_A3": 33.79, "by_element": {"La": {"coordination": 7.3, "bond_A": 2.427, "bader_charge_e": 2.15}, "Hf": {"coordination": 6.5, "bond_A": 2.129, "bader_charge_e": 2.73}, "O": {"coordination": 3.3, "bond_A": 2.138, "bader_charge_e": -1.37}}, "rms_shift_from_the_pure_phase_A": 0.3, "share_of_Hf_and_Zr_with_eight_bonds_of_those_that_vacancies_allow": 0.5}, "r²SCAN": {"a_b_c_A": [5.236, 5.115, 5.101]}, "PBEsol": {"a_b_c_A": [5.202, 5.099, 5.084]}, "LDA": {"a_b_c_A": [5.143, 5.054, 5.042]}, "gap_eV": {"r²SCAN+rVV10": 4.78, "r²SCAN": 4.78, "PBEsol": 4.27, "LDA": 4.25, "HSE06": 5.95}, "last_filled_and_first_empty_levels'_shifts_from_the_polar_phase_eV": {"HSE06": [0.0, 0.67]}, "lowest_sites_found": [{"what": "anion vacancy", "bonded_sites": ["Hf", "Hf", "Hf", "La"], "nearest_dopant_A": 2.1}]}, "non-polar orthorhombic (Pbcn)": {"search": "PET-MAD relaxed 91 starts, of which 91 kept this phase, and r²SCAN+rVV10 refined 4.", "r²SCAN+rVV10": {"a_b_c_A": [5.591, 4.993, 5.193], "volume_per_cation_site_A3": 36.24, "by_element": {"La": {"coordination": 6.3, "bond_A": 2.406, "bader_charge_e": 2.16}, "Hf": {"coordination": 5.8, "bond_A": 2.083, "bader_charge_e": 2.73}, "O": {"bond_A": 2.089, "bader_charge_e": -1.37}}}, "r²SCAN": {"a_b_c_A": [5.698, 4.968, 5.235]}, "PBEsol": {"a_b_c_A": [5.592, 4.993, 5.19]}, "gap_eV": {"r²SCAN+rVV10": 4.38, "r²SCAN": 4.32, "PBEsol": 3.92, "HSE06": 5.47}, "last_filled_and_first_empty_levels'_shifts_from_the_polar_phase_eV": {"HSE06": [-0.22, -0.04]}, "lowest_sites_found": [{"what": "anion vacancy", "bonded_sites": ["Hf", "Hf", "La"], "nearest_dopant_A": 2.0}]}}, "r²SCAN+rVV10_structure_of_the_polar_phase": {"cell_A": [[10.54, 0.0, 0.0], [0.0, 10.135, 0.0], [0.0, 0.0, 10.17]], "fractional_positions": {"La": "0.0049 0.0058 0.9949; 0.2510 0.2462 0.5151", "Hf": "0.0096 0.9941 0.4913; 0.9828 0.2469 0.2477; 0.9786 0.2588 0.7601; 0.0165 0.5122 0.9982; 0.0166 0.5152 0.4906; 0.9835 0.7422 0.2439; 0.9871 0.7435 0.7385; 0.2359 0.0112 0.2515; 0.2532 0.9886 0.7674; 0.2703 0.2476 0.9999; 0.2338 0.5119 0.2454; 0.2351 0.5126 0.7502; 0.2733 0.7361 0.0011; 0.2685 0.7413 0.4954; 0.5126 0.0075 0.0052; 0.5184 0.0099 0.4990; 0.4826 0.2412 0.2532; 0.4884 0.2426 0.7571; 0.5194 0.5078 0.0030; 0.5181 0.5057 0.4973; 0.4855 0.7435 0.2520; 0.4860 0.7356 0.7461; 0.7326 0.0114 0.2485; 0.7279 0.9987 0.7568; 0.7582 0.2444 0.0031; 0.7738 0.2429 0.5005; 0.7333 0.5080 0.2506; 0.7330 0.5101 0.7464; 0.7664 0.7349 0.9956; 0.7630 0.7415 0.4946", "O": "0.1389 0.1546 0.1240; 0.1029 0.1332 0.3723; 0.1322 0.1488 0.8224; 0.0656 0.4146 0.1766; 0.1781 0.4280 0.4162; 0.0799 0.3999 0.6613; 0.1801 0.4112 0.9274; 0.1347 0.6460 0.1185; 0.1157 0.6562 0.3695; 0.1343 0.6431 0.6187; 0.1176 0.6451 0.8684; 0.0758 0.9065 0.1976; 0.1888 0.9150 0.4384; 0.0785 0.9178 0.6757; 0.1932 0.8996 0.9285; 0.3829 0.1085 0.1283; 0.3752 0.0974 0.3745; 0.3935 0.0984 0.6390; 0.3678 0.1055 0.8859; 0.3188 0.3458 0.1772; 0.4353 0.3460 0.4243; 0.3260 0.3436 0.7097; 0.4401 0.3381 0.9400; 0.3883 0.6090 0.1235; 0.3665 0.6087 0.3708; 0.3849 0.5987 0.6221; 0.3703 0.6026 0.8747; 0.3219 0.8431 0.1761; 0.4358 0.8391 0.4309; 0.3210 0.8279 0.6762; 0.4336 0.8429 0.9194; 0.6291 0.1451 0.1270; 0.6180 0.1476 0.3775; 0.6499 0.1369 0.6272; 0.6098 0.1389 0.8802; 0.5689 0.4093 0.1788; 0.6870 0.4099 0.4295; 0.5703 0.4056 0.6752; 0.6823 0.4090 0.9236; 0.6356 0.6441 0.1260; 0.6160 0.6431 0.3752; 0.6358 0.6450 0.6244; 0.6183 0.6437 0.8747; 0.5686 0.9088 0.1789; 0.6804 0.9066 0.4222; 0.5695 0.9024 0.6772; 0.6809 0.9070 0.9305; 0.8712 0.1197 0.1325; 0.8607 0.1024 0.3780; 0.9295 0.1333 0.6124; 0.8491 0.1239 0.8599; 0.8160 0.3480 0.1772; 0.9344 0.3457 0.4212; 0.8207 0.3504 0.6741; 0.9344 0.3376 0.9406; 0.8835 0.6096 0.1193; 0.8658 0.6077 0.3699; 0.8845 0.6122 0.6197; 0.8692 0.5930 0.8690; 0.8243 0.8508 0.1629; 0.9272 0.8364 0.4189; 0.8276 0.8572 0.6585; 0.9189 0.8250 0.9041"}}, "notes_on_the_results": {"doubts": ["The cell that is listed as tetragonal is so only on average. It has distorted with the cell's own period, and only 50% of the Hf and Zr that could have eight bonds keep them. An undistorted tetragonal phase would lie higher.", "In LDA, the Pbcn phase relaxed to a structure nearer to the polar phase. It ended 0.13 Å rms from the pure polar phase, with 0 atoms over 0.7 Å from its sites, and 8% of the way to the antipolar phase."]}, "run_times": ["one phase's search with PET-MAD, and its r²SCAN+rVV10 relaxations in our DFT code, 3 runs (95 atoms): 880 to 1,547 s each on 4 vCPUs (AMD EPYC).", "one phase's search with PET-MAD, and its r²SCAN+rVV10 relaxations in our DFT code, 5 runs (95 atoms): 992 to 7,263 s each on 8 vCPUs (AMD EPYC, Intel Xeon).", "tighter r²SCAN+rVV10 relaxations of the phases in our DFT code, 5 runs (95 atoms): 89 to 350 s each on 8 vCPUs (AMD EPYC, Intel Xeon).", "one phase's search with PET-MAD, and its r²SCAN+rVV10 relaxations in our DFT code, 2 runs (95 atoms): 204 to 259 s each on 16 vCPUs (AMD EPYC).", "r²SCAN+rVV10 single points in our DFT code, with a search for lower electronic states and Bader charges (95 atoms): 2,995 s on 8 vCPUs (Intel Xeon).", "the phases, bands and saddle relaxed again in r²SCAN, in our DFT code, with steps from PET-MAD (95 atoms): 4,259 s on 8 vCPUs (Intel Xeon).", "tighter r²SCAN relaxations of the phases in our DFT code (95 atoms): 335 s on 8 vCPUs (Intel Xeon).", "r²SCAN single points in our DFT code, with a search for lower electronic states (95 atoms): 1,518 s on 8 vCPUs (Intel Xeon).", "the phases, bands and saddle relaxed again in PBEsol, in our DFT code, with steps from PET-MAD (95 atoms): 5,242 s on 8 vCPUs (Intel Xeon).", "tighter PBEsol relaxations of the phases in our DFT code (95 atoms): 540 s on 8 vCPUs (Intel Xeon).", "PBEsol single points in our DFT code, with a search for lower electronic states (95 atoms): 456 s on 8 vCPUs (Intel Xeon).", "the phases, bands and saddle relaxed again in LDA, in our DFT code, with steps from PET-MAD (95 atoms): 2,670 s on 8 vCPUs (Intel Xeon).", "tighter LDA relaxations of the phases in our DFT code (95 atoms): 314 s on 8 vCPUs (Intel Xeon).", "LDA single points in our DFT code, with a search for lower electronic states (95 atoms): 558 s on 8 vCPUs (Intel Xeon).", "HSE06 single points in our DFT code, with a search for lower electronic states (95 atoms): 3,883 s on 16 vCPUs (Intel Xeon).", "r²SCAN+rVV10 single points in our DFT code, with a search for lower electronic states (95 atoms): 243 s on 8 vCPUs (Intel Xeon).", "HSE06 single points in our DFT code, with a search for lower electronic states (95 atoms): 96 s on one H100."]}